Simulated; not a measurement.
{"formula": "Ti3IrS8", "space_group": "R-3m", "property": "Mössbauer parameters", "of": {"nucleus": "193Ir"}, "method": {"name": "r²SCAN+rVV10", "program": "dft", "known_error": "These runs use's own PAW data, which differ from the ground state's."}, "notes": ["Spin–orbit coupling is left out, which can move the gradients at and beside Ir. In our tests it moved some heavy elements' by next to nothing, and Bi's in Bi₂Se₃ by over half."], "values": {"sites": {"Ir": {"isomer_shift_mm_per_s": -0.89, "quadrupole_splitting_mm_per_s": -3.03, "Vzz_1e21_V_per_m2": -19.6, "asymmetry": 0.01, "Vzz_axis": "along c"}}}, "structure": {"cell": {"a": 6.677, "c": 18.01}, "sites": [["Ti", "9d", 0.5, 0, 0.5], ["Ir", "3b", 0, 0, 0.5], ["S", "6c", 0, 0, 0.2468], ["S", "18h", 0.1653, 0.8347, 0.5803]], "relaxed_in": "r²SCAN+rVV10", "starting_structure": "a calculated one from the Alexandria database"}, "ground_state": {"method": "r²SCAN+rVV10", "program": "dft", "energy_above_hull_meV_per_atom": 86, "magnetic_order": "none"}, "notes_on_the_results": {"notes": ["The parameters are for atoms at rest. Velocities are for the γ ray of 73 keV. The splitting has the sign of eQVzz, for the ground level's tabulated quadrupole moment Q of +751 mb (Stone, IAEA, INDC(NDS)-0833, 2021).", "By Löwdin's projections in the DFT code, Ir's d orbitals hold 7.73 electrons, and dxy + dx²−y² − (dxz + dyz)/2 − dz² is −0.09, with z along the axis of Vzz. These counts move charge from anions to cations, so they compare only between sites with like neighbours, and to about 0.03 electron. A positive imbalance makes Vzz more positive, but uneven p orbitals, which aren't counted, often outweigh it.", "The isomer shift is against Ir metal, from the density at the nucleus by a straight line that is fitted to the measured shifts of 7 sites. So few sites make the known error itself unsure, and five of them are complex ions, which we calculated in salts of our own choice.", "The remaining notes are on the crystal's structure and ground state.", "The crystal's relaxation began in space group C2/m with 12 atoms in the primitive cell, and ended within 0.03 Å of the higher symmetry of space group R-3m.", "Spin–orbit coupling takes the ground state's density of states at the Fermi level from 0.47 to 0.57 per eV per atom."]}, "run_times": {"this_property": ["r²SCAN+rVV10 single point with electric field gradients (12 atoms, 864 k-points): 41 s on 4 vCPUs (Intel Xeon).", "r²SCAN+rVV10 single point with electric field gradients on a coarser k-mesh as a check (12 atoms, 384 k-points): 35 s on 4 vCPUs (Intel Xeon).", "r²SCAN+rVV10 single point (12 atoms, 384 k-points): 22 s on 16 vCPUs (AMD EPYC).", "Together these used 11 vCPU-minutes."]}}